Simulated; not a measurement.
{"formula": "RbBaFe2Cl8", "space_group": "C2/m", "property": "magnetic ground state among collinear orders", "method": {"name": "r²SCAN+U+rVV10 (U = 2.5 eV on Fe)", "program": "dft", "known_error": "On oxides and halides with a U in our tests, it told rightly whether a magnet has a net moment or is an antiferromagnet in 158 of 184, missed measured ordered moments by 0.3 μB on average, and gave an order to 10 of 11 that really have none. Its competing phases and elements may have used any of our builds. Put on one zero, their energies agreed within 0.13 meV per atom in nine of ten, but about one magnetic run in fifty ended in another state."}, "notes": ["The moments are spins alone, and a site's is that within a sphere whose radius is about 0.4 of its atom's shortest bond.", "A label such as Cl1 counts that element's sites, in the structure's order."], "caution": "Some of these results are doubtful; see the notes after them.", "values": {"magnetic_order": "ferromagnetic", "kind_of_order_is_decided_in_this_method": false, "net_moment_μB_per_formula_unit": 9.0, "magnetisation_T": 0.29, "site_moments_μB": {"Fe": 3.72, "Cl1": 0.08, "Cl2": 0.1, "Cl3": 0.09}, "spin_polarisation_at_fermi_level_percent": -100, "whole_band_gap_of_the_insulating_spin_eV": 4.97, "list_of_orders": [{"order": "parallel spins", "energy_meV_per_magnetic_atom": 0}, {"order": "spins opposed in all of the Fe–Fe pairs at 5.39 Å, none at 5.49 Å and none at 6.04 Å", "energy_meV_per_magnetic_atom": 1.7}, {"order": "spins opposed in none of the Fe–Fe pairs at 5.39 Å, none at 5.49 Å and half at 6.04 Å", "energy_meV_per_magnetic_atom": 3.2}, {"order": "spins opposed in all of the Fe–Fe pairs at 5.39 Å, none at 5.49 Å and half at 6.04 Å", "energy_meV_per_magnetic_atom": 4.5}]}, "structure": {"cell": {"a": 9.822, "b": 7.043, "c": 10.502, "beta": 93.11}, "sites": [["Rb", "2a", 0, 0, 0], ["Ba", "2c", 0, 0, 0.5], ["Fe", "4i", 0.4272, 0, 0.7489], ["Cl", "4i", 0.3174, 0, 0.5503], ["Cl", "4i", 0.3259, 0, 0.9325], ["Cl", "8j", 0.0666, 0.2447, 0.7414]], "relaxed_in": "r²SCAN+U+rVV10 (U = 2.5 eV on Fe)", "starting_structure": "a calculated one from the Alexandria database"}, "ground_state": {"method": "r²SCAN+U+rVV10", "program": "dft", "energy_above_hull_meV_per_atom": 105}, "notes_on_the_results": {"notes": ["By their coarse meshes of k-points, the list's energies can be several meV off.", "The polarisation is averaged over about 0.1 eV, and is negative since it favours the minority spin.", "The crystal's relaxation moved far from the starting structure.", "The magnetic order is undecided, since the lowest states are too close to rank with confidence. One of them has opposed spins and no net moment, and the values are for another.", "This is the lowest state found from 18 collinear starts. The list's distances and energies, per Fe, are from rougher runs with fewer k-points, on the structure relaxed from parallel spins. With the full k-points, and relaxed only where that promised a gain, the best other state lies 1.7 meV per Fe higher. The list leaves out further states, from +5.7 up.", "The electrons with a U may settle in several states, and this is the lowest that a search found in this cell.", "The ground state's Fermi level lies about 0.1 eV above a gap of about 1.4 eV, with 1 electron between them for every 12 atoms, and less than 0.1 eV below a gap of about 1.5 eV, with 1 hole between them for every 12 atoms. It is a half-metal, with its gap in the majority spin.", "The crystal comes out as a metal with its U, which suits insulators: a U favours moments, and an order of charges or orbitals that would open a gap can be missed."]}}